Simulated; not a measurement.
{"formula": "TiVIr2", "space_group": "Cmcm", "property": "relaxed structure and formation energy", "method": {"name": "r²SCAN", "program": "dft", "known_error": "On magnetic metals in our tests, it missed measured formation enthalpies by 0.08 eV per atom and volumes by 2% on average. Its competing phases and elements may have used one too. Put on one zero, their energies agreed within 0.13 meV per atom in nine of ten, but about one magnetic run in fifty ended in another state."}, "notes": ["A learned potential took the relaxation's first steps, and DFT finished it. No distortion of lower symmetry was looked for, except any that an order of spins or orbitals brings, so the crystal may be unstable against one.", "The values with spin–orbit coupling rest on a further run, with no atom moved and the spins started along c. All the others leave it out.", "The hull is built from a list of measured and predicted phases of these elements, in the same method. Most of those were relaxed by a learned potential and then loosely by DFT, which in a few left the potential's cell as it was.", "In our tests the cohesive energies of 22 transition metals missed by 0.4 eV per atom on average, and a compound carries its elements' errors in proportion.", "The states at the Fermi level are averaged over about 0.1 eV.", "The formation energy is relative to ω-Ti (lower in r²SCAN than its usual form), bcc V and fcc Ir.", "Our list of phases has no other structure of this formula, so none was compared.", "A non-collinear magnetic order, of which none was calculated, may be lower.", "r²SCAN can give a metal moments that are too large, or that the real one lacks, and can choose the wrong order."], "caution": "Some of these results are doubtful; see the notes after them.", "structure": {"cell": {"a": 6.966, "b": 7.953, "c": 4.136}, "sites": [["Ti", "4c", 0, 0.1527, 0.25], ["V", "4c", 0, 0.5933, 0.25], ["Ir", "8g", 0.2254, 0.8763, 0.25]], "relaxed_in": "r²SCAN", "before_relaxation": {"source": "a calculated one, made by putting other elements into a structure from the Materials Project or the Crystallography Open Database and relaxing it with the learned potential PET-OMat", "space_group": "Cmcm", "cell": {"a": 7.029, "b": 7.981, "c": 4.13}, "sites": [["Ti", "4c", 0, 0.1554, 0.25], ["V", "4c", 0, 0.5916, 0.25], ["Ir", "8g", 0.2258, 0.8769, 0.25]]}}, "values": {"formation_energy_eV_per_atom": -0.802, "energy_above_hull_meV_per_atom": 0, "cohesive_energy_eV_per_atom": 6.7, "band_gap_eV": 0.0, "states_at_fermi_level_per_eV_per_atom": 0.55, "unenhanced_sommerfeld_coefficient_mJ_per_K2_per_mol_of_atoms": 1.29, "density_g_per_cm3": 14.01, "volume_Å3_per_atom": 14.32, "magnetic_order": "antiferromagnetic", "kind_of_order_is_decided_in_this_method": true, "net_moment_μB_per_formula_unit": 0.0, "formation_energy_with_spin_orbit_eV_per_atom": -0.797, "band_gap_with_spin_orbit_eV": 0.0, "states_at_fermi_level_with_spin_orbit_per_eV_per_atom": 0.53, "dimensions_of_bonding": 3, "is_polar": false, "nearest_neighbours_Å": {"V–V": 2.54, "V–Ir": 2.58, "Ti–Ir": 2.61}, "neighbours": {"Ti": "8 Ir (6 at 2.61 and 2 at 2.70 Å), 2 V at 2.89 Å and 2 Ti at 3.19 Å", "V": "2 V at 2.54 Å, 8 Ir (2 at 2.58, 2 at 2.74 and 4 at 2.83 Å) and 2 Ti at 2.89 Å [cuboctahedron]", "Ir": "4 V (1 at 2.58, 1 at 2.74 and 2 at 2.83 Å), 4 Ti (3 at 2.61 and 1 at 2.70 Å) and 4 Ir (2 at 2.85 and 2 at 2.90 Å)"}, "lowest_mixture_of_other_formulas": [{"formula": "Ti5VIr6", "space_group": "Immm", "share_of_atoms": 0.6, "formation_energy_eV_per_atom": -0.92, "structure_is_from": "Alexandria"}, {"formula": "VIr", "space_group": "Cmmm", "share_of_atoms": 0.4, "formation_energy_eV_per_atom": -0.605, "structure_is_from": "the Materials Project"}], "energy_above_that_mixture_meV_per_atom": -7}, "notes_on_the_results": {"notes": ["In its magnetic order, a distortion strains the crystal by up to 0.5% and shifts atoms by up to 0.02 Å, which is averaged out in the structure that is given."]}, "run_times": {"relaxation_and_ground_state": ["r²SCAN single point, 6 runs (8 atoms): from 6 s (90 k-points, spin-polarised) to 42 s (448 k-points, spin-polarised, light settings) on 4 vCPUs, summing to 2.5 min.", "r²SCAN single point, 11 runs (spin-polarised): from 11 s (16 atoms, 216 k-points, light settings) to 70 s (16 atoms, 384 k-points) on 16 vCPUs (AMD EPYC), summing to 5.2 min.", "r²SCAN relaxation (8 atoms, 336 k-points, spin-polarised, 6 steps): 29 s on 4 vCPUs (Intel Xeon 6975P-C).", "r²SCAN relaxation, 3 runs (16 atoms, spin-polarised): from 29 s (192 k-points, 6 steps) to 65 s (180 k-points, 6 steps) on 16 vCPUs (AMD EPYC), summing to 2.4 min.", "r²SCAN single point with band energies (16 atoms, 384 k-points, bands at 298 k-points, spin-polarised): 64 s on 16 vCPUs (AMD EPYC).", "r²SCAN single point with density of states (16 atoms, 108 k-points, 864-point k-mesh for the density of states, spin-polarised): 35 s on 16 vCPUs (AMD EPYC).", "r²SCAN+SOC single point with density of states (16 atoms, 108 k-points, 864-point k-mesh for the density of states): 11 min on 16 vCPUs (AMD EPYC).", "Together these used 5.6 vCPU-hours."]}}